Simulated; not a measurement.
{"formula": "Tl3Pb2US6", "space_group": "C2/m", "property": "effective masses", "method": {"name": "r²SCAN+rVV10 without spin–orbit coupling or phonons, as the bare bands' conductivity masses, averaged over each edge's carriers at 300 K", "program": "The DFT code and BoltzTraP2 26.3.1"}, "notes": ["A carrier's mass is the harmonic mean over directions.", "The distance to the next band is the least at one k-point, among the states within 0.1 eV of the edge.", "The moments are held in their order, which a real crystal may have lost at 300 K. Another order, even of nearly the same energy, can halve or double a heavy mass.", "Values are capped at 50 mₑ. A heavier mass is only rough, and the interpolation's noise can make it far too light.", "In reality an actinide's 5f bands are much changed by spin–orbit coupling and by correlation, which are left out, so the figures for any edge that is made of them are only a rough guide.", "The remaining notes are on the crystal's structure and ground state.", "A partly filled 5f shell has several states in r²SCAN, and a calculation can end in one that is up to 0.1 eV per atom above the lowest, with another gap and another ranking of the magnetic orders.", "The ground state's moments on uranium are the spins alone, without the orbital moments that spin–orbit coupling brings. The real moments on uranium, and their order, may be quite different, or they may vanish.", "r²SCAN puts the filled 5f levels of uranium too high and the empty ones too low, so the real gap may be much wider than r²SCAN's.", "With spin–orbit coupling a gap in r²SCAN+rVV10 is usually too narrow, so it needn't be nearer the real one than the gap without.", "r²SCAN+rVV10 can choose the wrong magnetic order, or give one to a crystal that really has none."], "caution": "Some of these results are doubtful; see the notes after them.", "structure": {"cell": {"a": 7.268, "b": 12.421, "c": 7.608, "beta": 107.89}, "sites": [["Tl", "2a", 0, 0, 0], ["Tl", "4g", 0, 0.328, 0], ["Pb", "4h", 0, 0.166, 0.5], ["U", "2d", 0, 0.5, 0.5], ["S", "4i", 0.2751, 0, 0.7179], ["S", "8j", 0.2175, 0.3498, 0.7047]], "relaxed_in": "r²SCAN+rVV10", "starting_structure": "a calculated one from the Alexandria database"}, "values": {"electron_mass_mₑ": 6.4, "electron_masses_by_direction_mₑ": {"along a": 3.3, "along b": 6.6, "normal to the ab plane": "over 50"}, "electron_density_of_states_mass_mₑ": 8.1, "effective_density_of_conduction_states_at_300_K_per_cm3": 5.8e+20, "distance_to_the_next_conduction_band_of_its_spin_eV": 0.0, "hole_mass_mₑ": "over 50", "hole_masses_by_direction_mₑ": {"along b": "over 50", "at 15° from [10−1]": "over 50", "at 12° from [101]": "over 50"}, "hole_density_of_states_mass_mₑ": 24, "effective_density_of_valence_states_at_300_K_per_cm3": 2.9e+21, "distance_to_the_next_valence_band_of_its_spin_eV": 0.25}, "ground_state": {"method": "r²SCAN+rVV10", "program": "dft", "energy_above_hull_meV_per_atom": 0, "magnetic_order": "antiferromagnetic"}, "notes_on_the_results": {"notes": ["Electrons: 3.29 mₑ along a, 6.57 along b and 100 normal to the ab plane, with a harmonic mean of 6.44. Their density-of-states mass, with all bands and valleys, is 8.08 mₑ. At the edge's own wavevector, the next band of its spin lies 0.13 eV higher. Among the states within 0.1 eV of the edge, that vertical distance falls to zero.", "Holes: 5500 mₑ along b, 8800 at 15° from [10−1] and 19000 at 12° from [101], with a harmonic mean of 8600. Their density-of-states mass, with all bands and valleys, is 23.6 mₑ. At the edge's own wavevector, the next band of its spin lies 0.25 eV lower. Among the states within 0.1 eV of the edge, that vertical distance is no smaller.", "The magnetic cell is twice as large as the crystal's primitive cell. That folds the bands, so the next band can be the same one, brought from another wavevector."], "on_the_method": {"known_error": "We have no test on magnets or on bands as narrow as its electrons' and holes', whose masses depend strongly on the functional, and whose real carriers often hop as small polarons."}}, "run_times": {"this_property": ["r²SCAN+rVV10 single point with band energies, 6 runs (24 atoms, 60 k-points, spin-polarised): from 47 s (bands at 1 k-point) to 7.9 min (bands at 320 k-points) on 16 vCPUs, summing to 16 min.", "BoltzTraP2, band interpolation and Boltzmann transport (24 atoms, 30 bands, 210 irreducible k-points): 6 s on 4 vCPUs (AMD EPYC).", "Together these used 4.1 vCPU-hours."]}}